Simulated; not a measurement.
{"fragment": "CHNH", "formula": "CH2N", "face": "ε-TaN(10-11)", "about": "Part of a network of reactions for the thermal atomic layer deposition of TaN on itself. The slab was cut from the crystal at rev-vdW-DF2's lattice (a = 5.210, c = 2.913 Å), and is 9.2 Å thick, with its lowest 58% of atoms held and N outermost. In rev-vdW-DF2 it had the lowest surface energy of 12 endings with the film's own formula, of 4 low-index faces that aren't polar, each in its smallest cell. In rev-vdW-DF2's tests of this slab with Cl, CO and an adatom, a finer k-mesh than the energies' moved an energy of adsorption by up to 0.02 eV (0.7%), a wider cell (where the site was the same) by 0.006 eV (0.3%), and more held layers by 0.03 eV (1.1%), where the percentages are of those energies' mean size. Vibrations are taken on a rigid slab, so by the reduced mass the stretch of a bond to one of its N, other than H's, can be a quarter or more too low. The film is taken to be this form of the crystal, though it may grow in another, or be amorphous.", "method": "Plane-wave PAW DFT. rev-vdW-DF2 made the structures and vibrations, from starts that learned potentials proposed, and r²SCAN+rVV10, optB88-vdW and RPBE are single points on those structures. optB88-vdW is close kin to rev-vdW-DF2, so their agreement shows little, and RPBE has no dispersion, so it binds large fragments too weakly. A star marks what is adsorbed. Each fragment is alone in its cell on a clean face, where a film that grows is crowded and rough. Energies are electronic, with no zero-point energy unless they say so. The slab is Ta48N48, with its lowest 56 atoms held, in a cell of 1.12 nm² by 25 Å, with a dipole correction. Its k-mesh is 2×2 shifted for structures and 3×3 shifted for energies, which are extrapolated from a Gaussian smearing of 0.2 eV. Each energy had a search for lower electronic states. rev-vdW-DF2's also tested for a magnet, and the other methods have spin only where it found one. Free molecules and solids were relaxed in rev-vdW-DF2 too, in cells and meshes of their own, and each method has one cutoff for them and the slab. Atoms count as bonded within 1.22 times the sum of their covalent radii plus 0.1 Å, and hollows of different stacking aren't told apart. Wavenumbers are with the slab held still, so by the reduced mass the stretch of a bond to one of its atoms is too low, by up to about half where that atom is much the lighter.", "search": "The learned potential PET-MAD relaxed 40 starts, which were made by docking it at random sites. It then tried 16 changes to the lowest. Another learned potential relaxed 96 more starts. DFT relaxed 4 of the proposed structures.", "known_errors": ["Against 9 binding energies of H, O and small molecules on Ru, Rh and Ir, derived from measurements, the mean absolute error was 0.33 eV (29% of the mean size) in rev-vdW-DF2, 0.49 (43%) in r²SCAN+rVV10, 0.33 (29%) in optB88-vdW and 0.29 (25%) in RPBE. In rev-vdW-DF2, all of them were too strong. RPBE's error is mostly that of NH₃ and two alkanes, which it binds too weakly or not at all. In rev-vdW-DF2, 7 differences between them of over 0.2 eV (0.61 on average) were 25% off, and 100% had the right sign. So rev-vdW-DF2 missed our pass mark (0.2 eV and 25%, with differences under 50% off and 85% right in sign). Trends between faces are barely tested. No measured case had a halogen, a precursor or a large ligand, or was on Mo or a compound.", "A random 75 early fragments were searched again, about three times as hard and from another seed. In rev-vdW-DF2 that found a state over 0.1 eV lower (3% of a mean formation energy) in 6 of them, by at most 0.8 eV. The larger ones among them had had about 50 to 65 starts on PET-MAD, where later ones have 112."], "first_starts_that_became_something_else_on_PET-MAD": {"CNH* + H*": 2}, "formation_energy_eV": {"reaction": "CH4(g) + NH3(g) → CHNH* + 2.5 H2(g)", "rev-vdW-DF2": -0.59, "r²SCAN+rVV10": -0.62, "optB88-vdW": -0.65, "RPBE": 0.29, "range": "0.94 eV, 175% of their mean size (0.06 eV without RPBE)", "signs": "differ, but only by RPBE's"}, "in_rev-vdW-DF2": {"bonded": "C to 3 Ta; N to 2 Ta", "bonds_to_the_slab_Å": {"C1–Ta(s)": [2.2, 2.44, 2.63], "N3–Ta(s)": [2.11, 2.25]}, "own_bonds_Å": {"C1–H2": 1.1, "C1–N3": 1.42, "N3–H4": 1.02}, "bader_charge_e": -1.15, "bader_charges_e": {"C1": -0.35, "H2": 0.05, "N3": -1.24, "H4": 0.39}, "work_function_eV": {"clean": 4.28, "with_it": 3.89}, "d_band_centre_of_the_bonded_atoms_when_clean_eV": 0.94, "largest_move_of_a_slab_atom_Å": 0.13, "wavenumbers_cm-1": "247 306 363 477 535 736 798 1007 1078 1225 2985 3415", "poses_and_their_eV_above_it_on_the_structures_mesh": [["C to 3 Ta; N to 2 Ta", 0.0], ["C to 2 Ta; N to 2 Ta", 0.14], ["C to 3 Ta; N to 2 Ta", 0.16]], "structure_Å": "C1 0.00 0.00 0.60; H2 0.43 -0.41 1.53; N3 -1.12 0.85 0.77; H4 -1.55 0.95 1.69; Ta(s) 1.20 -0.41 -1.20; Ta(s) -2.22 -0.36 -0.77; Ta(s) -0.08 2.17 -0.52"}, "run_times": ["a search for a fragment's poses with the learned potential PET-MAD (100 atoms): 172 s on 16 vCPUs (AMD EPYC).", "relaxations with a learned potential, and not DFT (100 atoms): 13 s on one shared H100.", "rev-vdW-DF2 relaxation of a slab, 5 runs (96 to 100 atoms): 72 to 404 s each on 16 vCPUs (AMD EPYC, Intel Xeon).", "rev-vdW-DF2 single point on a slab, with a search for lower electronic states, 3 runs (96 to 100 atoms): 51 to 1,028 s each on 16 vCPUs (AMD EPYC, Intel Xeon).", "r²SCAN+rVV10 single point on a slab, with a search for lower electronic states, 2 runs (96 to 100 atoms): 269 to 514 s each on 16 vCPUs (Intel Xeon).", "optB88-vdW single point on a slab, with a search for lower electronic states, 2 runs (96 to 100 atoms): 78 to 253 s each on 16 vCPUs (AMD EPYC).", "RPBE single point on a slab, with a search for lower electronic states, 2 runs (96 to 100 atoms): 74 to 153 s each on 16 vCPUs (AMD EPYC, Intel Xeon).", "rev-vdW-DF2 force constants of an adsorbate by finite differences in the DFT code (100 atoms): 1,202 s on 16 vCPUs (Intel Xeon)."]}